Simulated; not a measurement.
{"formula": "SiO2", "space_group": "I-42d", "property": "orbital make-up of the electronic states", "method": {"name": "r²SCAN, with Löwdin's projections of the states", "program": "our DFT code", "known_error": "In our tests on 61 crystals, our DFT code and VASP agreed within 0.05 eV on a centre and 1 point on a share nine times in ten, but another choice of orbitals often changes a share by 10 to 60% of itself, and typically moves a centre by 0.1 eV, or by 0.3 for an early metal's d and 0.7 for a metal's p."}, "notes": ["Our DFT code projects the states on free atoms' orbitals, made orthogonal by Löwdin's method, and our own script averages over energy, so counts and shares are approximate.", "A shell's centre is the mean energy of the middle 80% of its filled states, over all its element's atoms, and its marks are the means around their 10% and 90% points. Its count includes its share of the bonds, so a formally empty shell has one too.", "What a shell has below the lowest energy that is counted, as in the 2s bands of N, O and F, is left out, so its count can be short.", "Energies are from the valence-band top, and states are counted down to −12 eV. A shell may have gaps between its marks, so its centre is a mean and needn't be a level. Weight in a distant band can pull a mark far out, and the centre too.", "The shares of the highest filled and the lowest empty state are means over any states that are degenerate with them. Those within 0.3 eV can differ, since a flatter band nearby can outweigh that state.", "The remaining notes are on the crystal's structure and ground state.", "A real form can lie above another if it is made at high pressure or temperature. DFT can also misrank two forms, as r²SCAN puts rutile above anatase, and hcp Co above bcc.", "The gap in r²SCAN is typically 20 to 30% too narrow, by our tests."], "caution": "Some of these results are doubtful; see the notes after them.", "values": {"filled_shells": {"Si 3p": {"electrons_per_atom": 0.9, "centre_eV": -4.4, "lower_mark_eV": -6.6, "upper_mark_eV": -1.7}, "O 2p": {"electrons_per_atom": 5.2, "centre_eV": -2.51, "lower_mark_eV": -6.5, "upper_mark_eV": -0.3}}, "shares_within_0.3_eV_of_the_valence_band_top_percent": {"O 2p": 98, "Si 3p": 1, "the rest": 2}, "shares_within_0.3_eV_of_the_conduction_band_bottom_percent": {"Si 3p": 6, "O 2p": 2, "the rest": 91}, "shares_of_the_highest_filled_state_percent": {"O 2p": 98, "Si 3p": 1, "the rest": 1}, "shares_of_the_lowest_empty_state_percent": {"O 2p": 2, "the rest": 98}}, "structure": {"cell": {"a": 4.949, "c": 7.313}, "sites": [["Si", "4a", 0, 0, 0], ["O", "8d", 0.0977, 0.25, 0.125]], "relaxed_in": "r²SCAN", "starting_structure": "a calculated one from the Materials Project"}, "ground_state": {"method": "r²SCAN", "program": "our DFT code", "energy_above_hull_meV_per_atom": 6, "magnetic_order": "none"}, "notes_on_the_results": {"notes": ["The rest of the states lies in shells that aren't named, such as most elements' outer s, or in no orbital, as between the atoms. At the conduction-band bottom it is so large that the named shells are a poor description.", "The remaining notes are on the crystal's structure and ground state.", "The crystal lies 6 meV per atom above another structure of this formula, a measured one (COD 9005017) in space group P3_221."]}, "run_times": {"this_property": ["Our DFT code, r²SCAN single point with density of states (6 atoms, 7×7×7 k-mesh, 15×15×15 k-mesh for the density of states): 18 s on 4 vCPUs (Intel Xeon)."]}}